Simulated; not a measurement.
{"formula": "OsAs2", "space_group": "Pnnm", "property": "refractive index and optical absorption", "method": {"name": "r²SCAN by independent particles, moved to HSE06's gap, without excitons, local fields, phonons or spin–orbit coupling", "program": "dft", "known_error": "In our tests on 54 crystals with direct gaps over 1.2 eV, it missed the refractive index measured below the gap by 3% on average, while Abbe numbers were about a quarter too high, and absorption near the edge was often only half the measured."}, "notes": ["If p, d or f levels of Os form a band edge, spin–orbit coupling mixes them, which can brighten a weak or forbidden transition, though not one that parity forbids, and can shrink the spread between polarisations.", "The onsets share the error of HSE06's gap. In our tests on 13 compounds of Ru, Rh or Os without moments, to which it gave under 2.3 eV, HSE06's gap was always wider than the measured one, by 0.35 eV on average.", "Coordinates of k are in the reciprocal axes of the conventional cell."], "caution": "Some of these results are doubtful; see the notes after them.", "values": {"refractive_index_at_long_wavelengths": 3.97, "electronic_permittivity": 15.8, "refractive_index_at_589_nm": 4.57, "refractive_index_at_589_nm_by_polarisation": {"along a": 4.82, "along b": 4.67, "along c": 4.32}, "birefringence_at_long_wavelengths": 0.546, "birefringence_at_589_nm": 0.496, "abbe_number": null, "onset_of_direct_absorption_at_1_per_μm_eV": 1.6, "onset_above_band_gap_eV": 0.32, "onset_of_direct_absorption_at_10_per_μm_eV": 1.9, "direct_absorption_at_589_nm_per_μm": 14, "efficiency_of_an_ideal_solar_cell_0.5_μm_thick_by_direct_absorption_percent": 22.6}, "structure": {"cell": {"a": 5.42, "b": 6.208, "c": 3.041}, "sites": [["Os", "2a", 0, 0, 0], ["As", "4g", 0.171, 0.3664, 0]], "relaxed_in": "r²SCAN", "starting_structure": "a measured one from the Crystallography Open Database"}, "measured": ["The measured optical gap is 0.9 eV, at 300 K, by optical reflection, on a polycrystal, taken here to be of the form with space group Pnnm (quoted by Strehlow and Cook, Journal of Physical and Chemical Reference Data, 1973).", "A measured optical gap includes the effect of vibrations, which usually narrow it, by as much as 1 eV in the widest gaps. The exciton's binding lowers it too, and only some calculations include that. It can lie above a calculated one where the gap is indirect or forbidden, or where it is read from a Tauc plot, which depends on the kind of transition that is assumed."], "ground_state": {"method": "r²SCAN", "program": "dft", "energy_above_hull_meV_per_atom": 0, "magnetic_order": "none"}, "notes_on_the_results": {"notes": ["Every transition is moved up by 0.53 eV, which makes the least direct gap 1.60 eV, as in HSE06. The band gap in HSE06 is 1.27 eV, and without phonons nothing is absorbed between the two.", "The transition across r²SCAN's least direct gap, at a point near k = (0.01, 0.25, 0.22), is weak: its Kane energy 2|p|²/m is 0.57 eV, as a mean over polarisations (0.00 along a, 1.7 along b and 0.06 along c). The first transition at that point whose mean Kane energy is 1 eV or more lies 1.85 eV higher.", "Some polarisation reaches 1 per μm at 1.60 eV, and at 1.82 eV all of them do, a spread of 0.22 eV. By axis, it is first reached at 1.82 eV along a, 1.60 eV along b and 1.69 eV along c.", "Up to 9 eV, the mean ε₂, smoothed, has a peak of 30 at 4.9 eV.", "Light of 589 nm lies above the direct gap, so the index there is the real part of a complex one, which we haven't tested and which can change fast with the wavelength. The mean index doesn't rise from 656 nm to 486, where it is 4.71 and 4.37, so it has no Abbe number.", "Sunlight (AM1.5G) offers 36.6 mA/cm² above the band gap of 1.27 eV, of which a film 500 nm thick on a mirror, with no reflection at its front, absorbs 25.4 by direct transitions. With only the radiative loss of a perfect absorber with that gap, a film's efficiency would be 22.6%. With so indirect a gap a real film also absorbs with a phonon's help, as silicon does, and could be far more efficient.", "Spin–orbit coupling, which is left out, narrows the least direct gap by 0.10 eV, and may move the onsets by as much.", "The remaining notes are on the crystal's structure and ground state.", "At its size, the gap in r²SCAN is typically 20 to 40% too narrow, by our tests, and can be under half the real one."]}, "run_times": {"this_property": ["HSE06 single point with band energies (6 atoms, 180 k-points, bands at 9 k-points): 19 s on 16 vCPUs (AMD EPYC).", "r²SCAN single point with independent-particle optics, 2 runs (6 atoms, 320 k-points): 7 s (1 k-point for the optics, 19 empty bands) and 3.1 min (32 empty bands) on 4 vCPUs (AMD EPYC).", "Together these used 18 vCPU-minutes."]}}